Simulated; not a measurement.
{"formula": "PbIBr", "space_group": "Pnma", "property": "point defect", "of": {"defect": "Br vacancy"}, "method": {"name": "DD-RSH-CAM supercell at one k-point, with the atoms held where r²SCAN+rVV10 left them after a search in PBEsol, and corrected for its size", "program": "VASP 6.6.1, with our DFT code for the band gap and the permittivities, and pydefect 0.10.1 for the correction", "known_error": "Seven anion vacancies' levels were 0.2 eV from measured ones on average."}, "notes": ["Charges from +1 to −3 were calculated, in a supercell of 48 atoms whose images lie 12.4 Å apart. There, at one mean-value k-point, away from Γ, VASP relaxed 14 defect structures with PBEsol, and then, with r²SCAN+rVV10, the best at each charge that the defect held. A relaxation stops, often at its first step in the second functional, once it is predicted to gain under 4 meV more in the first or 8 meV in the second, and that gain is counted. One that runs out of steps may have up to 50 meV left. The size correction (after Kumagai and Oba) uses a static permittivity of 22 to 60 by axis.", "VASP then ran DD-RSH-CAM on six of the defect's structures and on the perfect cell, with the atoms held. Those are the states that were stable in r²SCAN or might become so, and the hybrid hasn't tested any other charge. The valence-band top is the perfect cell's highest level, moved by r²SCAN's step from its k-point to the true top, and the gap of 3.6 eV is DD-RSH-CAM's by our DFT code. These values leave out spin–orbit coupling, which narrows the ground state's gap by 0.75 eV. DD-RSH-CAM's share of exact exchange falls from 100% at short range to 16% at long range, which is the inverse of the crystal's electronic permittivity, and is half way between at 0.4 Å.", "Only the nearest neighbours are listed, so longer bonds may be left out.", "The remaining notes are on the crystal's structure and ground state.", "Without spin–orbit coupling, the gap in r²SCAN+rVV10 of a halide of Tl or Pb is typically about 10% too narrow.", "With spin–orbit coupling a gap in r²SCAN+rVV10 is usually too narrow, so it needn't be nearer the real one than the gap without."], "caution": "Some of these results are doubtful; see the notes after them.", "values": {"host_band_gap_eV": 3.62, "stable_charges": [1, -1], "further_charges_may_be_stable": true, "transition_levels": [{"charges": "+1/-1", "above_valence_band_eV": 2.71, "below_conduction_band_eV": 0.92}]}, "structure": {"cell": {"a": 8.664, "b": 4.443, "c": 10.485}, "sites": [["Pb", "4c", 0.1639, 0.25, 0.1546], ["I", "4c", 0.0004, 0.25, 0.6708], ["Br", "4c", 0.3428, 0.25, 0.4464]], "relaxed_in": "r²SCAN+rVV10", "starting_structure": "a calculated one from the Materials Project"}, "ground_state": {"method": "r²SCAN+rVV10", "program": "our DFT code", "energy_above_hull_meV_per_atom": 0, "magnetic_order": "none"}, "notes_on_the_results": {"notes": ["The study in r²SCAN has these doubts. A charge more negative than −1 would be unusual for this defect, and isn't counted. Whether a charge more negative than −1 is stable isn't known, since that turns on an energy that this method can't give. The hybrid ran only on its structures, so a level beside a charge of −3 isn't settled here either.", "As the Fermi level rises through the gap, the defect's charge seems to go from +1 to −1, then −3. (+1/−1) lies 2.71 eV above the valence-band top and 0.92 eV below the conduction-band bottom. It takes more than one electron at once (negative U), and there the charge 0 lies 0.37 eV higher. (−1/−3) isn't settled, and came out 3.13 eV above the valence-band top and 0.49 eV below the conduction-band bottom. It takes more than one electron at once (negative U), and there the charge −2 lies 0.15 eV higher.", "Counting from the valence-band top, the study from r²SCAN+rVV10's energies, in HSE06's gap of 3.3 eV, has (+1/−1) at 2.35 eV; (−1/−3) at 2.83 eV. That puts (+1/−1) 0.91 eV and (−1/−3) 0.43 eV below HSE06's conduction-band bottom. Not all of that study's levels are settled.", "At a charge of +1, its 4 nearest Pb (at first 2.98 to 3.43 Å away) move by 0.1 to 0.5 Å outwards. At a charge of −1, its 4 nearest Pb (at first 2.98 to 3.43 Å away) move by up to 0.2 Å outwards and 0.9 Å inwards. At a charge of −3, one Pb atom nearby moves 1.8 Å towards the site, and then has 2 Br at 3.04 to 3.51 Å, 3 Pb at 3.16 to 3.30 Å and 2 I at 3.43 to 3.68 Å, while one other Pb atom moves 1.0 Å towards the site.", "At a charge of −3 the defect has more electrons than its kind usually holds. The extra electrons may be trapped on the host's atoms beside it, and no run shows whether they would be lower if trapped far away."]}, "run_times": {"this_property": ["Our DFT code, r²SCAN DFPT permittivity and Born charges with their ground state (12 atoms, 40 k-points, further k-points of its own for the field's response): 29 s on 4 vCPUs (AMD EPYC 9R05).", "Our DFT code, RPA@r²SCAN dielectric matrix at one q-point with its ground state (12 atoms, 2 k-points, 1,684 empty bands, 150 eV screening cutoff): 35 s on 16 vCPUs (AMD EPYC).", "Our DFT code, DD-RSH-CAM single point (12 atoms, 45 k-points): 82 s on 16 vCPUs (AMD EPYC).", "Our DFT code, DD-RSH-CAM's screened stand-in single point with band energies (12 atoms, 45 k-points, bands at 8 k-points): 5.8 min on 16 vCPUs (Intel Xeon).", "Our DFT code, r²SCAN single point, 2 runs (12 atoms): 7 s (45 k-points) and 16 s (108 k-points) on 4 vCPUs (AMD EPYC).", "Our DFT code, r²SCAN single point with band energies, 3 runs (12 atoms): from 15 s (45 k-points, bands at 64 k-points) to 43 s (72 k-points, bands at 4 k-points) on 4 vCPUs, summing to 81 s.", "Our DFT code, r²SCAN single point with band energies (12 atoms, 45 k-points, bands at 27 k-points): 3 s on one H100 GPU.", "Our DFT code, HSE06 single point with band energies (12 atoms, 45 k-points, bands at 7 k-points): 3.0 min on 16 vCPUs (Intel Xeon).", "Our DFT code, r²SCAN DFPT Γ-point phonons, permittivity and Born charges with their ground state (12 atoms, 45 k-points, 84-point k-mesh for the density and further k-points of its own for the field's response): 6 s on one H100 GPU.", "Our DFT code, r²SCAN DFPT Γ-point phonons with their ground state (12 atoms, 96 k-points): 46 s on 16 vCPUs (AMD EPYC).", "pydefect, finite-size charge corrections, 26 runs: 2 to 3 s each on 4 vCPUs, summing to 66 s.", "Its runs, timed or not, include those on the perfect crystal, and the semilocal search for the defect's structures."]}}